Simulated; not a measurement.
{"series": "Ions by the loss of O from SnOFₙ, in the gas", "what_changes": "the number of F ligands, n", "about": "These values are gathered from the members' own records, and the series may have further members that aren't given here. A pair of members is compared in the methods that have both. The methods disagree on it if two put it in opposite orders, each by more than any stated margin, and it's otherwise too close to tell if one is within that margin. Signs are counted likewise. A percentage is null where the mean size is within the margin. Agreement between methods doesn't show that they're right.", "quantities": [{"quantity": "the threshold at 0 K of dissociative attachment, with the electron on what is lost, in eV", "methods_and_checks": ["A threshold is the least energy that an electron has to bring for the parts at rest, with no barrier or resonance calculated, and a negative one means that the step gives out energy. Single points in PySCF, in a triple-zeta basis with diffuse functions (quadruple zeta for CCSD(T)), on ωB97X-D3(BJ) structures, with a shared spin–orbit shift and, unless the value is vertical, zero-point energy. A member may never have been made. Each ion has the lowest form that any start reached. Other isomers weren't searched for, and may lie lower. Thresholds of attachment aren't checked against measurements."], "members": [{"member": "e⁻ + SnO → Sn + O⁻", "note": "One determinant may give only part of the spin–orbit lowering of the free Sn, so thresholds that produce it may be too high.", "ωB97M-V": 3.77, "PBE0-D3(BJ)": 3.77, "r²SCAN-D4": 3.95, "B2GP-PLYP-D3(BJ)": 4.14, "CCSD(T)": 4.09}, {"member": "e⁻ + SnOF → SnF + O⁻", "ωB97M-V": 1.96, "PBE0-D3(BJ)": 2.04, "r²SCAN-D4": 2.13, "B2GP-PLYP-D3(BJ)": 1.98, "CCSD(T)": 2.01}, {"member": "e⁻ + SnOF2 → SnF2 + O⁻", "ωB97M-V": 0.33, "PBE0-D3(BJ)": 0.46, "r²SCAN-D4": 0.6, "B2GP-PLYP-D3(BJ)": 0.51, "CCSD(T)": 0.62}], "agreement": {"margin": 0.05, "all methods": {"on_each_member's_sign": {"agree": 3, "disagree": 0}, "on_each_pair's_order": {"agree": 3, "disagree": 0}}, "PBE0-D3(BJ) against ωB97M-V": {"on_each_member's_sign": {"agree": 3, "disagree": 0}, "on_each_pair's_order": {"agree": 3, "disagree": 0}, "mean_difference": 0.07, "mean_absolute_difference_as_percent_of_the_mean_size": 3.5, "mean_absolute_difference_in_changes_between_members_as_percent_of_their_mean_size": 3.8}, "r²SCAN-D4 against ωB97M-V": {"on_each_member's_sign": {"agree": 3, "disagree": 0}, "on_each_pair's_order": {"agree": 3, "disagree": 0}, "mean_difference": 0.207, "mean_absolute_difference_as_percent_of_the_mean_size": 10.2, "mean_absolute_difference_in_changes_between_members_as_percent_of_their_mean_size": 2.9}, "B2GP-PLYP-D3(BJ) against ωB97M-V": {"on_each_member's_sign": {"agree": 3, "disagree": 0}, "on_each_pair's_order": {"agree": 3, "disagree": 0}, "mean_difference": 0.19, "mean_absolute_difference_as_percent_of_the_mean_size": 9.4, "mean_absolute_difference_in_changes_between_members_as_percent_of_their_mean_size": 10.2}, "CCSD(T) against ωB97M-V": {"on_each_member's_sign": {"agree": 3, "disagree": 0}, "on_each_pair's_order": {"agree": 3, "disagree": 0}, "mean_difference": 0.22, "mean_absolute_difference_as_percent_of_the_mean_size": 10.9, "mean_absolute_difference_in_changes_between_members_as_percent_of_their_mean_size": 7.8}}}, {"quantity": "the threshold at 0 K of dissociative ionisation, in eV", "methods_and_checks": ["A threshold is the least energy that an electron has to bring for the parts at rest, with no barrier or resonance calculated, and a negative one means that the step gives out energy. Single points in PySCF, in a triple-zeta basis with diffuse functions (quadruple zeta for CCSD(T)), on ωB97X-D3(BJ) structures, with a shared spin–orbit shift and, unless the value is vertical, zero-point energy. A member may never have been made. Each ion has the lowest form that any start reached. Other isomers weren't searched for, and may lie lower. The check that follows covers only the members that are marked as within it. On 16 measured thresholds of dissociative ionisation (of halomethanes, three hydrides and three carbonyls), ωB97M-V is off by a mean of 0.25 eV (2.1%), which passes the limit of 3% that was set beforehand, as do its trends."], "members": [{"member": "e⁻ + SnO → Sn⁺ + O + 2 e⁻", "ωB97M-V": 12.28, "PBE0-D3(BJ)": 12.29, "r²SCAN-D4": 12.69, "B2GP-PLYP-D3(BJ)": 12.57, "CCSD(T)": 12.61}, {"member": "e⁻ + SnOF → SnF⁺ + O + 2 e⁻", "ωB97M-V": 10.66, "PBE0-D3(BJ)": 10.69, "r²SCAN-D4": 10.95, "B2GP-PLYP-D3(BJ)": 10.57, "CCSD(T)": 10.64}, {"member": "e⁻ + SnOF2 → SnF2⁺ + O + 2 e⁻", "ωB97M-V": 12.86, "PBE0-D3(BJ)": 12.77, "r²SCAN-D4": 12.97, "B2GP-PLYP-D3(BJ)": 13.01, "CCSD(T)": 13.17}], "agreement": {"margin": 0.05, "all methods": {"on_each_member's_sign": {"agree": 3, "disagree": 0}, "on_each_pair's_order": {"agree": 3, "disagree": 0}}, "PBE0-D3(BJ) against ωB97M-V": {"on_each_member's_sign": {"agree": 3, "disagree": 0}, "on_each_pair's_order": {"agree": 3, "disagree": 0}, "mean_difference": -0.0167, "mean_absolute_difference_as_percent_of_the_mean_size": 0.4, "mean_absolute_difference_in_changes_between_members_as_percent_of_their_mean_size": 5.5}, "r²SCAN-D4 against ωB97M-V": {"on_each_member's_sign": {"agree": 3, "disagree": 0}, "on_each_pair's_order": {"agree": 3, "disagree": 0}, "mean_difference": 0.27, "mean_absolute_difference_as_percent_of_the_mean_size": 2.3, "mean_absolute_difference_in_changes_between_members_as_percent_of_their_mean_size": 13.6}, "B2GP-PLYP-D3(BJ) against ωB97M-V": {"on_each_member's_sign": {"agree": 3, "disagree": 0}, "on_each_pair's_order": {"agree": 3, "disagree": 0}, "mean_difference": 0.117, "mean_absolute_difference_as_percent_of_the_mean_size": 1.5, "mean_absolute_difference_in_changes_between_members_as_percent_of_their_mean_size": 17.3}, "CCSD(T) against ωB97M-V": {"on_each_member's_sign": {"agree": 3, "disagree": 0}, "on_each_pair's_order": {"agree": 3, "disagree": 0}, "mean_difference": 0.207, "mean_absolute_difference_as_percent_of_the_mean_size": 1.8, "mean_absolute_difference_in_changes_between_members_as_percent_of_their_mean_size": 15.9}}}, {"quantity": "the threshold at 0 K of dissociative attachment, with the electron on what remains, in eV", "methods_and_checks": ["A threshold is the least energy that an electron has to bring for the parts at rest, with no barrier or resonance calculated, and a negative one means that the step gives out energy. Single points in PySCF, in a triple-zeta basis with diffuse functions (quadruple zeta for CCSD(T)), on ωB97X-D3(BJ) structures, with a shared spin–orbit shift and, unless the value is vertical, zero-point energy. A member may never have been made. Each ion has the lowest form that any start reached. Other isomers weren't searched for, and may lie lower. Thresholds of attachment aren't checked against measurements."], "members": [{"member": "e⁻ + SnO → Sn⁻ + O", "ωB97M-V": 4.13, "PBE0-D3(BJ)": 3.89, "r²SCAN-D4": 4.08, "B2GP-PLYP-D3(BJ)": 4.39, "CCSD(T)": 4.24}, {"member": "e⁻ + SnOF → SnF⁻ + O", "ωB97M-V": 2.39, "PBE0-D3(BJ)": 2.25, "r²SCAN-D4": 2.39, "B2GP-PLYP-D3(BJ)": 2.31, "CCSD(T)": 2.29}, {"member": "e⁻ + SnOF2 → SnF2⁻ + O", "ωB97M-V": 0.74, "PBE0-D3(BJ)": 0.7, "r²SCAN-D4": 0.93, "B2GP-PLYP-D3(BJ)": 0.84, "CCSD(T)": 0.96}], "agreement": {"margin": 0.05, "all methods": {"on_each_member's_sign": {"agree": 3, "disagree": 0}, "on_each_pair's_order": {"agree": 3, "disagree": 0}}, "PBE0-D3(BJ) against ωB97M-V": {"on_each_member's_sign": {"agree": 3, "disagree": 0}, "on_each_pair's_order": {"agree": 3, "disagree": 0}, "mean_difference": -0.14, "mean_absolute_difference_as_percent_of_the_mean_size": 5.8, "mean_absolute_difference_in_changes_between_members_as_percent_of_their_mean_size": 5.9}, "r²SCAN-D4 against ωB97M-V": {"on_each_member's_sign": {"agree": 3, "disagree": 0}, "on_each_pair's_order": {"agree": 3, "disagree": 0}, "mean_difference": 0.0467, "mean_absolute_difference_as_percent_of_the_mean_size": 3.3, "mean_absolute_difference_in_changes_between_members_as_percent_of_their_mean_size": 7.1}, "B2GP-PLYP-D3(BJ) against ωB97M-V": {"on_each_member's_sign": {"agree": 3, "disagree": 0}, "on_each_pair's_order": {"agree": 3, "disagree": 0}, "mean_difference": 0.0933, "mean_absolute_difference_as_percent_of_the_mean_size": 6.1, "mean_absolute_difference_in_changes_between_members_as_percent_of_their_mean_size": 10.0}, "CCSD(T) against ωB97M-V": {"on_each_member's_sign": {"agree": 3, "disagree": 0}, "on_each_pair's_order": {"agree": 3, "disagree": 0}, "mean_difference": 0.0767, "mean_absolute_difference_as_percent_of_the_mean_size": 5.9, "mean_absolute_difference_in_changes_between_members_as_percent_of_their_mean_size": 9.4}}}]}